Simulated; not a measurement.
{"formula": "HfNbNi2Si4", "space_group": "P4mm", "property": "electric field gradients and quadrupole couplings", "method": {"name": "r²SCAN", "program": "our DFT code", "known_error": "In our tests on 74 crystals, none a known magnet or with a U, 83 quadrupole couplings lay typically 10% from the measured ones, but small ones can be far off, and in four salts with nearly degenerate d orbitals Fe's Mössbauer splittings were mostly 1.6 to 3 times too large."}, "notes": ["The gradients are for atoms at rest. Vzz is the tensor's principal value of largest size. A coupling is the size of eQVzz/h, for the isotope's tabulated quadrupole moment Q (Stone, IAEA, INDC(NDS)-0833, 2021). A site's number counts its element's sites in the structure's order.", "Spin–orbit coupling is left out, which can move the gradients at and beside Hf. In our tests it moved some heavy elements' by next to nothing, and Bi's in Bi₂Se₃ by over half.", "The gradient at Ni is less sure than the known error says. In our repeats of gradients over 0.3 × 10²¹ V/m² that passed our other checks, our DFT code's and VASP's sizes differed by over a quarter at 17 of 48 sites of Ni and 12 of 44 of Ir, against 4% of all others.", "The gradients are those of the magnetic state, whose order, uneven filling of the orbitals or slight distortion can give a site a gradient or an asymmetry that the structure's symmetry forbids. Where it makes a site's atoms differ, the largest is given. An NQR line leaves out the hyperfine field of that order, which would split it.", "The remaining notes are on the crystal's structure and ground state.", "r²SCAN can give a metal moments that are too large, or that the real one lacks, and can choose the wrong order."], "caution": "Some of these results are doubtful; see the notes after them.", "values": {"sites": {"Hf": {"Vzz_1e21_V_per_m2": -4.53, "asymmetry": 0.0, "isotope": "177Hf", "quadrupole_coupling_size_MHz": 369, "highest_NQR_line_MHz": 79.0}, "Nb": {"Vzz_1e21_V_per_m2": -4.04, "asymmetry": 0.0, "Vzz_axis": "along c", "isotope": "93Nb", "quadrupole_coupling_size_MHz": 31.2, "highest_NQR_line_MHz": 5.21}, "Ni": {"Vzz_1e21_V_per_m2": -1.0, "asymmetry": 0.26, "isotope": "61Ni", "quadrupole_coupling_size_MHz": 3.93, "highest_NQR_line_MHz": 1.98}, "Si1": {"Vzz_1e21_V_per_m2": 2.59, "asymmetry": 0.0}, "Si2": {"Vzz_1e21_V_per_m2": 1.59, "asymmetry": 0.0}, "Si3": {"Vzz_1e21_V_per_m2": -4.41, "asymmetry": 0.13}}}, "structure": {"cell": {"a": 3.594, "c": 8.822}, "sites": [["Hf", "1a", 0, 0, 0], ["Nb", "1b", 0.5, 0.5, 0.4654], ["Ni", "2c", 0.5, 0, 0.7278], ["Si", "1a", 0, 0, 0.5629], ["Si", "1b", 0.5, 0.5, 0.8857], ["Si", "2c", 0.5, 0, 0.2397]], "relaxed_in": "r²SCAN", "starting_structure": "a calculated one from the Open Quantum Materials Database"}, "ground_state": {"method": "r²SCAN", "program": "our DFT code", "energy_above_hull_meV_per_atom": 82, "magnetic_order": "ferromagnetic", "kind_of_order_is_decided_in_this_method": false}, "notes_on_the_results": {"notes": ["By Löwdin's projections, Nb's d orbitals hold 4.58 electrons, and dxy + dx²−y² − (dxz + dyz)/2 − dz² is −0.03, with z along the axis of Vzz. These counts move charge from anions to cations, so they compare only between sites with like neighbours, and to about 0.03 electron. A positive imbalance makes Vzz more positive, but uneven p orbitals, which aren't counted, often outweigh it.", "At Hf, Ni, Si1, Si2 and Si3, a coarser mesh of k-points may change the gradient by up to a quarter, or by 0.04 × 10²¹ V/m² where it is small.", "The remaining notes are on the crystal's structure and ground state.", "The magnetic order is undecided, since the lowest states are too close to rank with confidence."]}, "run_times": {"this_property": ["Our DFT code, r²SCAN single point with electric field gradients, 2 runs (8 atoms, spin-polarised): 47 s (1,620 k-points) and 1.7 min (3,468 k-points) on 16 vCPUs (AMD EPYC).", "Our DFT code, r²SCAN single point (8 atoms, 784 k-points, spin-polarised): 86 s on 4 vCPUs (AMD EPYC).", "Together these used 45 vCPU-minutes."]}}